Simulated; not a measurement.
{"formula": "VNi9Zn2", "space_group": "P4/mmm", "property": "magnetocrystalline anisotropy and orbital moments", "method": {"name": "r²SCAN with spin–orbit coupling, in the projected form, by second variation, summed by tetrahedra, without the spins' canting", "program": "dft", "known_error": "On 20 ferromagnetic metals in our tests, given their measured structures and orders, it had the measured easy direction for 16 and the anisotropy constant within a factor of two for 10, but another order can reverse its sign. r²SCAN has no unique form for spins that can tilt. On 60 random magnets with small cells, in the DFT code but with smearing, older PAW data and coarser k-meshes, the spin–orbit part in its multicollinear form, which we trust less, differed from the projected form's by a median of 21%, and had the other sign for 6."}, "notes": ["These values belong to the calculated collinear order, which may well not be the real one, and another order would have others.", "The anisotropy field is 2K/M, the magnetic hardness is √(K/μ₀M²), and the bound on the energy product is for a coercivity as large as that field.", "The anisotropy is for 0 K, and includes the dipolar energy. We haven't tested the orbital moments against measurements.", "An element's sites are numbered as they come in the structure.", "The remaining notes are on the crystal's structure and ground state.", "r²SCAN can give a metal moments that are too large, or that the real one lacks, and can choose the wrong order."], "caution": "The crystal's structure or ground state is in some doubt; see the notes after the results.", "structure": {"cell": {"a": 3.525, "c": 10.564}, "sites": [["V", "1a", 0, 0, 0], ["Ni", "1c", 0.5, 0.5, 0], ["Ni", "2e", 0, 0.5, 0.5], ["Ni", "2h", 0.5, 0.5, 0.3322], ["Ni", "4i", 0, 0.5, 0.1624], ["Zn", "2g", 0, 0, 0.3332]], "relaxed_in": "r²SCAN", "starting_structure": "a calculated one, made by putting other elements into a structure from the Materials Project or the Crystallography Open Database and relaxing it with the learned potential PET-OMat"}, "values": {"anisotropy_constant_MJ_per_m3": 0.11, "anisotropy_energy_meV_per_magnetic_atom": 0.022, "easy_axis": "c", "direction_is_clear_of_the_k_point_error": true, "anisotropy_field_T": 1.3, "magnetic_hardness_parameter": 1.73, "bound_on_the_energy_product_kJ_per_m3": 9, "spin_magnetisation_T": 0.21, "orbital_moments_μB": {"spins along c": {"V": -0.002, "Ni1": 0.005, "Ni2": 0.034, "Ni3": 0.035, "Ni4": 0.013}, "spins along a": {"V": -0.001, "Ni1": 0.004, "Ni2": 0.035, "Ni3": 0.034, "Ni4": 0.011}}}, "ground_state": {"method": "r²SCAN", "program": "dft", "energy_above_hull_meV_per_atom": 6, "magnetic_order": "ferromagnetic", "kind_of_order_is_decided_in_this_method": false}, "notes_on_the_results": {"notes": ["Spin–orbit coupling is added to the collinear state by second variation. In r²SCAN the spin moments within atomic spheres are V −0.23, Ni1 0.07, Ni2 0.56, Ni3 0.50, Ni4 0.21 μB.", "The easy axis is c. Spins at right angles to it, along a, cost 0.0222 meV per magnetic atom more, so K = 0.108 MJ/m³, to within about 0.028 from the k-points and how they are summed.", "In meV per magnetic atom, the energy along a less that along c is made of +0.0267 from spin–orbit coupling in second variation with smearing, −0.0028 from removing the smearing and −0.0016 from the dipolar fields between the atoms (without a sample's shape). Half the change in each element's spin–orbit energy is V −0.0009, Ni +0.0286, Zn −0.0022. That splits what two elements cause together equally between them, and would add up to the first part if second order were exact.", "Orbital moments are means over a site's atoms, projected on orthogonalised (Löwdin) atomic orbitals, in second variation, and positive where parallel to the atom's spin.", "The dipolar part is summed over the spin density of the run without spin–orbit coupling. It leaves out each atom's field on itself, taking an atom to be all the points that lie nearest to it.", "In its projected form, r²SCAN sees the spin density only along the direction that is being tested, so a tilt of the spins away from that direction has no exchange field. Symmetry lets the spins cant when they lie along some of these directions. The projected form leaves out the energy of that canting, which can exceed the whole anisotropy, and reverse its sign.", "The finest k-mesh has 2,304 points. The directions' energies are summed on it by tetrahedra, which have no smearing but converge more slowly with the k-mesh. The density, the spin and orbital moments and the elements' shares have a Gaussian smearing of 0.1 eV. The PAW data and the cutoff, of 528 eV, are the defaults of the DFT code.", "The remaining notes are on the crystal's structure and ground state.", "The magnetic order is undecided, since the lowest states are too close to rank with confidence."]}, "run_times": {"this_property": ["r²SCAN single point (12 atoms, 288 k-points, spin-polarised): 43 s on 4 vCPUs (Intel Xeon).", "NumPy and SciPy, dipolar sum over the spin density: 11 s on 4 vCPUs (Intel Xeon).", "r²SCAN single point with force-theorem magnetic anisotropy, continued from the converged state (12 atoms, 288 k-points, 2,304-point k-mesh for the non-self-consistent bands, spin-polarised): 7.5 min on 4 vCPUs (Intel Xeon).", "Together these used 33 vCPU-minutes."]}}